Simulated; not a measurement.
{"formula": "Re2C", "space_group": "P6_3/mmc", "property": "cell", "units": {"volume": "Å³ per atom", "a": "Å", "c": "Å"}, "notes": ["A calculated cell leaves out zero-point and thermal expansion, unless its method names them.", "The starting structure is a calculated one from the Materials Project, with 6 atoms in the primitive cell.", "A method without structure_from relaxed the crystal itself. Its time sums all of its runs on this crystal, with any search of magnetic orders. A method with structure_from starts from that ground state, whose runs its time leaves out, and so does one with relaxed_again_from, which then relaxes the crystal by its own method. Runs on elements and free atoms, which many crystals share, are mostly left out too. Machines differ, so like runs' times can differ severalfold. K-points are counted before symmetry."], "calculated": {"the local density approximation": [{"method": "LDA", "program": "our DFT code", "values": {"volume": 11.23, "a": 2.82, "c": 9.779}, "vCPU_hours": 0.043, "longest_run": "Our DFT code, LDA relaxation (6 atoms, 676 k-points, 6 steps): 8 s on 4 vCPUs (AMD EPYC)"}], "GGAs": [{"method": "BLYP", "program": "our DFT code", "values": {"volume": 12.13, "a": 2.9, "c": 9.99}, "vCPU_hours": 0.048, "longest_run": "Our DFT code, BLYP relaxation (6 atoms, 676 k-points, 6 steps): 8 s on 4 vCPUs (AMD EPYC)"}, {"method": "PBE", "program": "our DFT code", "values": {"volume": 11.67, "a": 2.858, "c": 9.897}, "vCPU_hours": 0.047, "longest_run": "Our DFT code, PBE single point with band energies (6 atoms, 784 k-points, bands at 248 k-points): 9 s on 4 vCPUs (AMD EPYC)"}, {"method": "PBEsol", "program": "our DFT code", "values": {"volume": 11.39, "a": 2.834, "c": 9.826}, "vCPU_hours": 0.041, "longest_run": "Our DFT code, PBEsol relaxation (6 atoms, 1,445 k-points, 4 steps): 6 s on 4 vCPUs (AMD EPYC)"}, {"method": "revPBE", "program": "our DFT code", "values": {"volume": 11.76, "a": 2.865, "c": 9.92}, "vCPU_hours": 0.047, "longest_run": "Our DFT code, revPBE relaxation (6 atoms, 676 k-points, 6 steps): 7 s on 4 vCPUs (AMD EPYC)"}, {"method": "RPBE", "program": "our DFT code", "values": {"volume": 11.79, "a": 2.868, "c": 9.929}, "vCPU_hours": 0.048, "longest_run": "Our DFT code, RPBE single point with band energies (6 atoms, 784 k-points, bands at 248 k-points): 9 s on 4 vCPUs (AMD EPYC)"}, {"method": "PBEsol, at 300 K with vibrations, on the crystal relaxed again in that", "program": "Our DFT code; the learned potential PET-OMAD; the learned potential PET-MAD; the learned potential PET-OMat", "relaxed_again_from": "r²SCAN", "calculation": "quasi-harmonic phonons", "notes": ["Learned potentials only chose its wavevectors and screened its stability."], "values": {"volume": 11.45}, "details": {"volume": "and 11.39 without them"}, "vCPU_hours": 1.7, "longest_run": "Our DFT code, PBEsol single point (24 atoms, 96 k-points): 54 s on 16 vCPUs (Intel Xeon)"}], "GGAs with dispersion forces": [{"method": "BEEF-vdW", "program": "VASP 6.6.1", "values": {"volume": 11.68, "a": 2.859, "c": 9.898}}, {"method": "optB86b-vdW", "program": "VASP 6.6.1", "values": {"volume": 11.58, "a": 2.851, "c": 9.869}}, {"method": "optB88-vdW", "program": "VASP 6.6.1", "values": {"volume": 11.74, "a": 2.866, "c": 9.904}}, {"method": "PBE+D3", "program": "our DFT code", "values": {"volume": 11.46, "a": 2.84, "c": 9.849}, "vCPU_hours": 0.043, "longest_run": "Our DFT code, PBE+D3 single point with band energies (6 atoms, 784 k-points, bands at 248 k-points): 7 s on 4 vCPUs (AMD EPYC)"}, {"method": "rev-vdW-DF2", "program": "VASP 6.6.1", "values": {"volume": 11.58, "a": 2.851, "c": 9.87}}, {"method": "revPBE+D3", "program": "our DFT code", "values": {"volume": 11.37, "a": 2.83, "c": 9.829}, "vCPU_hours": 0.054, "longest_run": "Our DFT code, revPBE+D3 relaxation (6 atoms, 676 k-points, 6 steps): 8 s on 4 vCPUs (AMD EPYC)"}, {"method": "rVV10", "program": "VASP 6.6.1", "values": {"volume": 11.97, "a": 2.883, "c": 9.979}}, {"method": "vdW-DF-cx", "program": "VASP 6.6.1", "values": {"volume": 11.47, "a": 2.841, "c": 9.846}}, {"method": "vdW-DF2", "program": "VASP 6.6.1", "values": {"volume": 12.43, "a": 2.923, "c": 10.08}}, {"method": "vdW-DF3-opt2", "program": "VASP 6.6.1", "values": {"volume": 11.56, "a": 2.849, "c": 9.865}}], "meta-GGAs": [{"method": "MS2", "program": "VASP 6.6.1", "values": {"volume": 11.37, "a": 2.832, "c": 9.818}}, {"method": "revTPSS", "program": "VASP 6.6.1", "values": {"volume": 11.38, "a": 2.833, "c": 9.83}}, {"method": "r²SCAN", "program": "our DFT code", "values": {"volume": 11.51, "a": 2.846, "c": 9.848}, "vCPU_hours": 0.078, "longest_run": "Our DFT code, r²SCAN single point with band energies (6 atoms, 784 k-points, bands at 248 k-points): 14 s on 4 vCPUs (Intel Xeon Platinum 8488C)"}, {"method": "r²SCAN", "program": "VASP 6.6.1", "values": {"volume": 11.5, "a": 2.846, "c": 9.841}}, {"method": "r²SCAN+D3", "program": "our DFT code", "values": {"volume": 11.42, "a": 2.838, "c": 9.827}, "vCPU_hours": 0.053, "longest_run": "Our DFT code, r²SCAN+D3 single point with band energies (6 atoms, 784 k-points, bands at 248 k-points): 9 s on 4 vCPUs (AMD EPYC)"}, {"method": "r²SCAN+D4", "program": "our DFT code", "values": {"volume": 11.46, "a": 2.841, "c": 9.835}, "vCPU_hours": 0.062, "longest_run": "Our DFT code, r²SCAN+D4 relaxation (6 atoms, 676 k-points, 6 steps): 11 s on 4 vCPUs (AMD EPYC)"}, {"method": "r²SCAN+rVV10", "program": "our DFT code", "values": {"volume": 11.45, "a": 2.84, "c": 9.834}, "vCPU_hours": 0.079, "longest_run": "Our DFT code, r²SCAN+rVV10 single point with band energies (6 atoms, 784 k-points, bands at 248 k-points): 10 s on 4 vCPUs (AMD EPYC)"}, {"method": "r²SCAN, at 300 K with vibrations", "program": "Our DFT code; the learned potential PET-OMAD; the learned potential PET-MAD; the learned potential PET-OMat", "structure_from": "r²SCAN", "calculation": "quasi-harmonic phonons", "notes": ["Learned potentials only chose its wavevectors and screened its stability."], "values": {"volume": 11.58}, "details": {"volume": "and 11.51 without them"}, "vCPU_hours": 2.1, "longest_run": "Our DFT code, r²SCAN single point (24 atoms, 108 k-points): 34 s on 16 vCPUs (Intel Xeon)"}], "hybrid functionals": [{"method": "B3LYP", "program": "our DFT code", "values": {"volume": 11.76, "a": 2.872, "c": 9.873}, "vCPU_hours": 1.4, "longest_run": "Our DFT code, B3LYP relaxation (6 atoms, 243 k-points, 6 steps): 3.0 min on 16 vCPUs (AMD EPYC)"}, {"method": "HSE06", "program": "our DFT code", "values": {"volume": 11.35, "a": 2.834, "c": 9.788}, "vCPU_hours": 1.2, "longest_run": "Our DFT code, HSE06 single point (6 atoms, 243 k-points, spin-polarised): 1.9 min on 16 vCPUs (Intel Xeon)"}, {"method": "HSE06+D3", "program": "our DFT code", "values": {"volume": 11.09, "a": 2.811, "c": 9.728}, "vCPU_hours": 0.89, "longest_run": "Our DFT code, HSE06+D3 single point (6 atoms, 243 k-points, spin-polarised): 68 s on 16 vCPUs (Intel Xeon)"}, {"method": "HSEsol", "program": "our DFT code", "values": {"volume": 11.2, "a": 2.821, "c": 9.749}, "vCPU_hours": 1.5, "longest_run": "Our DFT code, HSEsol relaxation (6 atoms, 243 k-points, 6 steps): 2.1 min on 16 vCPUs (Intel Xeon)"}, {"method": "PBE0", "program": "our DFT code", "values": {"volume": 11.36, "a": 2.836, "c": 9.785}, "vCPU_hours": 0.86, "longest_run": "Our DFT code, PBE0 relaxation (6 atoms, 243 k-points, 5 steps): 60 s on 16 vCPUs (AMD EPYC)"}, {"method": "r²SCAN0", "program": "our DFT code", "values": {"volume": 11.27, "a": 2.829, "c": 9.758}, "vCPU_hours": 1.3, "longest_run": "Our DFT code, r²SCAN0 relaxation (6 atoms, 243 k-points, 5 steps): 80 s on 16 vCPUs (AMD EPYC)"}, {"method": "r²SCANh", "program": "our DFT code", "values": {"volume": 11.42, "a": 2.84, "c": 9.805}, "vCPU_hours": 1.1, "longest_run": "Our DFT code, r²SCANh relaxation (6 atoms, 243 k-points, 5 steps): 69 s on 16 vCPUs (AMD EPYC)"}]}, "without_a_value": [{"methods": ["AM05 in VASP"], "why": "Our set-up doesn't run it."}, {"methods": ["LAK in VASP"], "why": "Our set-up doesn't run it."}, {"methods": ["SCAN in VASP"], "why": "Our set-up doesn't run it."}, {"methods": ["OFR2 in VASP"], "why": "Our set-up doesn't run it."}, {"methods": ["AFQMC on the volume, on r²SCAN in our DFT code"], "why": "Our set-up doesn't run it: AFQMC isn't set up for Re, for want of an atomic dataset with which its Hartree–Fock and RPA parts are known to be sound."}]}